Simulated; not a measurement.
{"subject": "Diffusion of one Ag adatom on Pt(111) under 3% of biaxial tension", "series": ["Adatoms on Pt(111) under 3% of biaxial tension, in which the adatom changes", "Ag adatoms on Pt(111), under strain, in which the biaxial strain changes"], "substrate": "The cell has Pt₆₄ and one adatom, in 11.42 × 11.42 Å at 60°, and is 22.3 Å high. It was cut from the fcc crystal (a = 3.918 Å in PBEsol), with close-packed rows along x, and its lowest 32 atoms are held. The clean slab was relaxed in each semilocal method, also from one random shake, which found nothing lower by over 0.02 eV. No other reconstruction was tried, whatever the real face does.", "method": {"PBEsol": "Plane-wave PAW in the DFT code, with a cutoff of 420 eV (the middle of a smooth one), 3 × 3 k-points centred on Γ, Gaussian smearing of 0.15 eV extrapolated to zero, and a dipole correction. Sites and saddles were run without spin, unless a test of each found a lower magnetic state. Each site and saddle is converged to 0.03 eV/Å on DFT's own forces, and each saddle's DFT curvature along its path is negative or nearly zero, unless a doubt says otherwise. Forces had an SCF tolerance of 1e-6 eV an atom, which is looser than the default. Each energy had the default, and the program's search for lower electronic states. In a magnetic slab that search keeps the order of the slab's moments.", "r²SCAN+rVV10": "Converged in the same way at its own lattice constant (+0.2%), with a cutoff of 570 eV. Its points began at PBEsol's, and it had no search of its own for other sites or paths.", "RPBE": "Converged in the same way at its own lattice constant (+1.9%), with a cutoff of 420 eV. Its points began at PBEsol's, and it had no search of its own for other sites or paths.", "search": "The learned potential PET-MAD-S v1.6.0 and then PET-OMAD-S v1.0.0, corrected to this case's 9 PBEsol points, proposed the structures. From 6 unlike places it found 2 sites and traced 2 paths between sites, and 4 exchanges with one surface atom, of which DFT followed the lowest if it came within about 0.6 eV of the hops. Every energy here is DFT's, but which sites a saddle joins, and the stability of each point in other directions, rest on that corrected potential. An exchange that DFT didn't follow can still end far below the adatom's lowest site.", "left_out": "The energies have no zero-point or thermal part, and no spin–orbit coupling. The cell is neutral, and the surface has no defects but those named."}, "known_errors": ["No measurement on a strained, capped, alloyed or partly covered metal was compared. Against 87 measured barriers on flat faces, mostly of metals, r²SCAN+rVV10's median error is 26% (0.08 eV), more often too high than too low, which misses our mark of 20%. Between cases that share an adatom or a substrate and differ by over 0.1 eV, it has the right order in 169 of 186 pairs, with a mean error of 47% of the mean difference. The measurements have errors too, and those of different laboratories sometimes differ severalfold. On the 67 that all three have, the median errors are 25% in r²SCAN+rVV10, 26% in PBEsol and 19% in RPBE.", "Against 26 measured adsorption energies of metal atoms, nearly all on metals, r²SCAN+rVV10's median error is 26% (0.53 eV; always guessing the measured median gives 15%), and it binds too strongly in 21. That misses our mark of 10%.", "A harder search from other starts, begun on another potential, was made for 24 random cases of this sort. It changed none of 31 barriers by over 0.03 eV, and 2 more had a value in only one of the searches. Rearranged structures are only met by chance, and it met one over 0.1 eV below the usual search's lowest in 1 of those cases. In one its lowest site was 1.6 eV (20%) higher.", "In 15 random cases on flat metals, two more layers with a finer k-mesh and more vacuum changed barriers by a mean of 0.01 eV (2% of their mean size) and at most 0.03 eV, and adsorption energies by a mean of 0.04 eV (1% or less of their mean size) and at most 0.14 eV. In 1 case the larger cell gave no barrier. In one more the two cells' lowest sites were unlike structures, 2.8 eV apart.", "In 11 random cases on flat metals, a wider cell changed barriers by a mean of 0.01 eV (3% of their mean size) and at most 0.07 eV, and adsorption energies by a mean of 0.04 eV (1% of their mean size) and at most 0.11 eV. In one more the two cells' lowest sites were unlike structures, 1.1 eV apart."], "meanings": "An adsorption energy is from the clean slab and the free atom, and is negative where the atom binds. A barrier for hopping is the highest saddle on the lowest route that was found from the adatom's lowest site to a copy of it, less that site's energy. A structure counts as rearranged, and not as a site, if an atom of the slab has left its place, or if the adatom lies over 2 Å below where it would touch the slab from above (by covalent radii).", "doubts": ["Some of these results are doubtful; see the notes after them."], "energies_eV": {"barrier for hopping, in the easiest direction": {"PBEsol": 0.154, "r²SCAN+rVV10": 0.147, "RPBE": 0.117}, "adsorption energy": {"PBEsol": -3.018, "r²SCAN+rVV10": -3.132, "RPBE": -2.202}}, "agreement_between_methods": ["The barrier for hopping spans 0.037 eV among these 3 methods, or 27% of their mean size.", "The adsorption energy spans 0.930 eV among these 3 methods, or 33% of their mean size.", "They agree on the sign of each energy that more than one of them gives."], "rates_per_second": {"about": "At 25, 100, 250 and 400 °C, for crossing one copy of that saddle from the site that its barrier counts from, by transition-state theory with no tunnelling or recrossing. Every method takes PBEsol's prefactors, which treat the adatom alone, on a held slab, as a quantum harmonic oscillator. The prefactors haven't been checked against measurements, and an error of 0.1 eV in a barrier changes a rate 49-fold at 25 °C and 5.6-fold at 400 °C.", "hopping, in the easiest direction": {"prefactor": "1.7e12, 1.7e12, 1.7e12, 1.7e12 (from vibrations of 2.3, 2.3 and 4.3 THz at the site, and 2.9 and 4.3 THz across the saddle)", "note": "The barrier is under 3 kT from 250 °C in RPBE, and from 400 °C in PBEsol and r²SCAN+rVV10. The motion is then no longer by separate hops, and the rate is only a scale.", "PBEsol": "4.3e9, 1.4e10, 5.7e10, 1.2e11", "r²SCAN+rVV10": "5.7e9, 1.8e10, 6.7e10, 1.4e11", "RPBE": "1.8e10, 4.6e10, 1.3e11, 2.3e11", "fastest_over_slowest": "4.2, 3.2, 2.3, 1.9"}}, "routes_in_PBEsol": {"barrier for hopping, in the easiest direction": "Routes of this height span the whole plane. On the corrected potential one of them has 2 moves, of 1.7 and 1.7 Å, and advances by (-1.4, -2.5) Å."}, "sites_and_saddles_in_PBEsol": {"lowest site": {"place": "an fcc hollow (above no atom of the second layer)", "nearest_neighbours_A": "3 Pt at 2.67", "height_over_the_clean_slab's_outermost_atom_A": 2.04, "most_displaced_atom_of_the_slab": "Pt, by 0.10 Å", "adatom's_Bader_charge_e": 0.25, "adatom's_Hirshfeld_moment_muB": 0.0, "change_in_the_work_function_eV": -0.57, "atoms_around_the_adatom_A": "Ag 0.00 0.00 0.00; Pt 1.51 -0.87 -2.03; Pt 0.00 1.74 -2.03; Pt -1.51 -0.87 -2.03; Pt 2.86 1.65 -2.03; Pt 0.00 -3.31 -2.03; Pt -2.86 1.65 -2.03"}, "saddle of the hop": {"energy_over_the_lowest_site_eV": 0.154, "place": "a bridge", "nearest_neighbours_A": "2 Pt at 2.62, 1 Pt at 3.13", "height_over_the_clean_slab's_outermost_atom_A": 2.07, "most_displaced_atom_of_the_slab": "Pt, by 0.14 Å", "adatom's_Bader_charge_e": 0.26, "adatom's_Hirshfeld_moment_muB": 0.0, "change_in_the_work_function_eV": -0.58, "adatom's_rough_share_of_the_motion_along_the_path": 0.96, "atoms_around_the_adatom_A": "Ag 0.00 0.00 0.00; Pt -1.57 0.06 -2.09; Pt 1.57 0.06 -2.09; Pt 0.00 -2.38 -2.03; Pt 0.00 2.51 -2.04; Pt 0.00 -0.74 -4.22; Pt -2.88 -2.42 -2.07; Pt 2.88 -2.42 -2.07"}, "other site 1": {"energy_over_the_lowest_site_eV": 0.065, "place": "an hcp hollow (above an atom of the second layer)", "nearest_neighbours_A": "3 Pt at 2.69", "height_over_the_clean_slab's_outermost_atom_A": 2.07, "most_displaced_atom_of_the_slab": "Pt, by 0.08 Å", "adatom's_Bader_charge_e": 0.26, "adatom's_Hirshfeld_moment_muB": 0.0, "change_in_the_work_function_eV": -0.57, "atoms_around_the_adatom_A": "Ag 0.00 0.00 0.00; Pt 1.50 0.86 -2.06; Pt -1.50 0.86 -2.06; Pt 0.00 -1.73 -2.06; Pt 0.00 3.31 -2.07; Pt -2.86 -1.65 -2.07; Pt 2.86 -1.65 -2.07"}}, "clean_surface": {"work_function_eV": {"PBEsol": 5.74, "r²SCAN+rVV10": 5.69, "RPBE": 5.46}, "top_layer's_d_band_centre_from_the_Fermi_level_eV": {"PBEsol": {"Pt": -2.2}}, "largest_Hirshfeld_moment_of_an_atom_muB": {"PBEsol": 0.0, "r²SCAN+rVV10": 0.39, "RPBE": 0.0}}, "free_atom": {"moment_muB": {"PBEsol": 1.0, "r²SCAN+rVV10": 1.0, "RPBE": 1.0}}, "notes_on_the_results": {"doubts": ["For the clean slab, the program warned in RPBE that it couldn't rule out a lower magnetic state.", "The clean slab is magnetic in r²SCAN+rVV10 (up to 0.39 μB on an atom), but not in PBEsol and RPBE. That magnetism may be an error of the functional, which its values then carry."]}, "run_times": ["r²SCAN+rVV10 relaxation of a bulk metal in the DFT code (1 atoms): 10 s on 8 vCPUs (AMD EPYC).", "r²SCAN+rVV10 relaxation of a clean slab (64 atoms): 1,389 s on 16 vCPUs (AMD EPYC).", "PBEsol relaxation of a bulk metal in the DFT code (1 atoms): 7 s on 8 vCPUs (AMD EPYC).", "PBEsol relaxation of a clean slab, 2 runs (64 atoms): 61 to 450 s each on 16 vCPUs (AMD EPYC 9755).", "search for sites and paths on the learned potential PET-MAD-S v1.6.0 (65 atoms): 142 s on 8 vCPUs (Intel Xeon).", "PBEsol single points that steer the search in the DFT code, 2 runs (65 atoms): 10 to 20 s each on one H100.", "search for sites and paths on the learned potential PET-OMAD-S v1.0.0, corrected to the DFT points so far, 2 runs (65 atoms): 73 to 128 s each on 8 vCPUs (AMD EPYC, Intel Xeon).", "PBEsol points that settle a minimum, and its search for lower states, in the DFT code, 2 runs (65 atoms): 28 s each on one H100.", "PBEsol points that settle a saddle, and its search for lower states, in the DFT code (65 atoms): 37 s on one H100.", "PBEsol single point of a clean slab, with the search for lower states, in the DFT code (64 atoms): 286 s on 16 vCPUs (AMD EPYC).", "PBEsol states of a free atom in the DFT code (1 atoms): 9 s on 8 vCPUs (AMD EPYC).", "PBEsol single points for the adatom's vibrations in the DFT code, 2 runs (65 atoms): 18 s each on one H100.", "r²SCAN+rVV10 single point of a clean slab, with the search for lower states, in the DFT code (64 atoms): 1,028 s on 16 vCPUs (AMD EPYC 9755).", "r²SCAN+rVV10 states of a free atom in the DFT code (1 atoms): 38 s on 8 vCPUs (AMD EPYC).", "r²SCAN+rVV10 points that settle a minimum, and its search for lower states, in the DFT code, 2 runs (65 atoms): 40 to 68 s each on one H100.", "r²SCAN+rVV10 points that settle a saddle, and its search for lower states, in the DFT code (65 atoms): 52 s on one H100.", "RPBE relaxation of a bulk metal in the DFT code (1 atoms): 8 s on 8 vCPUs (AMD EPYC).", "RPBE relaxation of a clean slab, 2 runs (64 atoms): 93 to 1,305 s each on 16 vCPUs (AMD EPYC 9755, Intel Xeon).", "RPBE single point of a clean slab, with the search for lower states, in the DFT code (64 atoms): 1,497 s on 16 vCPUs (Intel Xeon 6975P-C).", "RPBE states of a free atom in the DFT code (1 atoms): 10 s on 8 vCPUs (AMD EPYC).", "RPBE points that settle a minimum, and its search for lower states, in the DFT code, 2 runs (65 atoms): 49 s each on one H100.", "RPBE points that settle a saddle, and its search for lower states, in the DFT code (65 atoms): 37 s on one H100."]}